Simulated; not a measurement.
{"formula": "MnIn2HfO6", "space_group": "R3", "property": "magnetocrystalline anisotropy and orbital moments", "method": {"name": "r²SCAN with spin–orbit coupling, in the projected form, by second variation", "program": "dft", "known_error": "On insulators with first-row d³ or high-spin d⁵ ions in our tests, it missed the measured anisotropy by up to 0.35 meV per magnetic atom. On eight of those in the DFT code, second variation missed by up to 0.13 meV, which was half of that crystal's measured value, and gave the wrong sign for one with a tiny anisotropy. r²SCAN has no unique form for spins that can tilt. On 60 random magnets with small cells, in the DFT code but with older PAW data and coarser k-meshes, the spin–orbit part in its multicollinear form, which we trust less, differed from the projected form's by a median of 21%, and had the other sign for 6. In the projected form, second variation came within 10% of self-consistent runs for 56 of the 58 of those that had both."}, "notes": ["The anisotropy is for 0 K, and includes the dipolar energy.", "An element's sites are numbered as they come in the structure.", "The remaining notes are on the crystal's structure and ground state.", "In our tests on oxides of divalent Mn or Ni, the gap in r²SCAN with a U was mostly too narrow, by up to 1.8 eV.", "r²SCAN+U can choose the wrong magnetic order, or give one to a crystal that really has none."], "caution": "Some of these results are doubtful; see the notes after them.", "values": {"anisotropy_constant_MJ_per_m3": -0.12, "anisotropy_energy_meV_per_magnetic_atom": -0.095, "easy_plane_at_right_angles_to": "c", "direction_is_clear_of_the_known_error": false}, "structure": {"cell": {"a": 5.455, "c": 14.554}, "sites": [["Mn", "3a", 0, 0, 0], ["In", "3a", 0, 0, 0.2176], ["In", "3a", 0, 0, 0.718], ["Hf", "3a", 0, 0, 0.5068], ["O", "9b", 0.0003, 0.71, 0.6082], ["O", "9b", 0.0183, 0.3653, 0.7789]], "relaxed_in": "r²SCAN+U (U = 1.7 eV on Mn)", "starting_structure": "a calculated one from the Alexandria database"}, "ground_state": {"method": "r²SCAN+U", "program": "dft", "energy_above_hull_meV_per_atom": 57, "magnetic_order": "antiferromagnetic"}, "notes_on_the_results": {"notes": ["In the calculated order, spins are parallel out to 5.45 Å, and opposed in all of the Mn–Mn pairs at 5.78 Å and in all at 7.95 Å. The real crystal's pattern can be another.", "Spin–orbit coupling is added to the collinear state by second variation. In r²SCAN the spin moments within atomic spheres are Mn ±4.18, O1 ±0.04 μB. This calculation leaves out the U, so its moments and gap differ from the ground state's. Without spin–orbit coupling, and on a rough k-mesh, the gap is about 1.2 eV.", "The spins come out lying in the plane at right angles to c. Along c they cost 0.095 meV per magnetic atom more, so K = −0.122 MJ/m³. In our tests on insulators semilocal functionals have missed by as much as this K, so which direction is easiest is in some doubt.", "In meV per magnetic atom, the energy along a less that along c is made of −0.027 from spin–orbit coupling in second variation and −0.068 from the dipolar fields between the atoms (without a sample's shape). Half the change in each element's spin–orbit energy is Mn −0.015, In −0.010, Hf −0.004, O +0.002. That splits what two elements cause together equally between them, and would add up to the first part if second order were exact.", "Orbital moments projected on orthogonalised (Löwdin) atomic orbitals are all under 0.002 μB.", "The dipolar part is summed over the spin density of the run without spin–orbit coupling. It leaves out each atom's field on itself, taking an atom to be all the points that lie nearest to it. With touching spheres as the atoms, it would be −0.061 meV per magnetic atom, in place of −0.068.", "In its projected form, r²SCAN sees the spin density only along the direction that is being tested, so a tilt of the spins away from that direction has no exchange field.", "The finest k-mesh has 392 points, with a smearing of 0.05 eV. The directions are compared by their free energies at that smearing. The PAW data and the cutoff, of 594 eV, are the defaults of the DFT code."]}, "run_times": {"this_property": ["r²SCAN single point (20 atoms, 49 k-points, spin-polarised): 26 s on 4 vCPUs (Intel Xeon).", "NumPy and SciPy, dipolar sum over the spin density: 18 s on 4 vCPUs (Intel Xeon).", "r²SCAN single point with force-theorem magnetic anisotropy, continued from the converged state, 2 runs (20 atoms, 49 k-points, spin-polarised): 65 s and 3.4 min (392-point k-mesh for the non-self-consistent bands) on 4 vCPUs (Intel Xeon).", "Together these used 21 vCPU-minutes."]}}